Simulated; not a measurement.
{"formula": "Sc3Ni4P4", "space_group": "Immm", "property": "plasma frequency and Fermi velocity", "method": {"name": "r²SCAN", "program": "The DFT code and BoltzTraP2 26.3.1", "known_error": "In our tests on 28 metals, its plasma frequencies missed the measured ones by 13% in the median and were mostly too high, most of all in the magnets Fe and FeSn, at 1.7 and 2.6 times the measured."}, "notes": ["BoltzTraP2 interpolated the bands from 598 irreducible k-points. The sums over the Fermi surface are at 300 K, without spin–orbit coupling. The plasma frequency is Drude's, unscreened. All electrons are taken to have one mean free path λ, which isn't calculated. Correlations that make electrons heavier are left out."], "values": {"plasma_frequency_eV": 2.62, "rms_fermi_velocity_1e5_m_per_s": 3.47, "resistivity_times_mean_free_path_1e-16_ohm_m2": 27.0, "lowest_plasma_frequency_eV": 1.87, "highest_plasma_frequency_eV": 3.16, "resistivity_times_mean_free_path_along_best_axis_1e-16_ohm_m2": 19.3, "resistivity_times_mean_free_path_along_worst_axis_1e-16_ohm_m2": 46.6}, "structure": {"cell": {"a": 3.758, "b": 6.318, "c": 12.347}, "sites": [["Sc", "2a", 0, 0, 0], ["Sc", "4j", 0.5, 0, 0.3746], ["Ni", "8l", 0, 0.3023, 0.3262], ["P", "4h", 0, 0.1983, 0.5], ["P", "4i", 0, 0, 0.2174]], "relaxed_in": "r²SCAN", "starting_structure": "a calculated one from the Alexandria database"}, "ground_state": {"method": "r²SCAN", "program": "dft", "energy_above_hull_meV_per_atom": 8, "magnetic_order": "none"}, "notes_on_the_results": {"notes": ["The plasma frequency is 3.16 eV along a, 2.66 along b and 1.87 along c, with a root mean square of 2.62. On their own k-mesh, these sums have 0.29 states per eV and atom at the Fermi level.", "The resistivity times λ is 19.3 × 10⁻¹⁶ Ω m² along a, 26.4 along b and 46.6 along c, with a harmonic mean of 27.0."]}, "run_times": {"this_property": ["r²SCAN single point with band energies, 5 runs (11 atoms, 432 k-points): from 8 s (bands at 93 k-points) to 18 s (bands at 598 k-points) on 16 vCPUs (AMD EPYC), summing to 67 s.", "BoltzTraP2, band interpolation and Boltzmann transport, 3 runs (11 atoms, 5 bands): from 4 s (93 irreducible k-points) to 6 s (598 irreducible k-points) on 4 vCPUs (AMD EPYC), summing to 15 s.", "Together these used 19 vCPU-minutes."]}}